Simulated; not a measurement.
{"formula": "Ti6Nb3Au", "space_group": "P2_1/m", "property": "Bader charges", "method": {"name": "r²SCAN, with Bader's analysis of the density", "program": "our DFT code", "known_error": "In our tests on over 100 crystals, our DFT code's and VASP's mean charges of an element differed by 0.01 e in the median, and by about 0.3 e at most, in perchlorates, where our DFT code's match a calculation with all the electrons."}, "notes": ["Sites are numbered by element in the order of the structure's list, and are given only where an element's atoms differ by 0.05 e or more.", "A Bader charge is not an oxidation state: in a salt it's usually smaller, and in an alloy it also counts how the atoms share the space.", "Our own script averages the atoms' charges, and gives any maximum of the density on a bond between two like atoms of a non-metal or metalloid to those atoms.", "Electrons between the atoms, as in an electride, count as an atom's unless the density has a maximum there.", "The values leave out spin–orbit coupling.", "The remaining notes are on the crystal's structure and ground state.", "r²SCAN can give a metal moments that are too large, or that the real one lacks, and can choose the wrong order."], "values": {"mean_charges_e": {"Ti": 0.78, "Nb": -0.93, "Au": -1.91}, "charges_of_unlike_sites_e": {"Ti1": 0.75, "Ti2": 0.97, "Ti3": 0.59, "Ti4": 0.67, "Ti5": 0.96, "Ti6": 0.76, "Nb1": -0.76, "Nb2": -1.17, "Nb3": -0.84}, "mean_basin_volumes_Å3": {"Ti": 13.0, "Nb": 23.1, "Au": 26.5}}, "structure": {"cell": {"a": 7.971, "b": 4.599, "c": 9.901, "beta": 107.02}, "sites": [["Ti", "2e", 0.0476, 0.25, 0.4034], ["Ti", "2e", 0.2468, 0.25, 0.9939], ["Ti", "2e", 0.3472, 0.25, 0.3063], ["Ti", "2e", 0.4403, 0.25, 0.607], ["Ti", "2e", 0.6552, 0.25, 0.2001], ["Ti", "2e", 0.8568, 0.25, 0.8046], ["Nb", "2e", 0.1492, 0.25, 0.7021], ["Nb", "2e", 0.7356, 0.25, 0.5006], ["Nb", "2e", 0.9587, 0.25, 0.1042], ["Au", "2e", 0.5568, 0.25, 0.8958]], "relaxed_in": "r²SCAN", "starting_structure": "a calculated one from the Alexandria database"}, "ground_state": {"method": "r²SCAN", "program": "our DFT code", "energy_above_hull_meV_per_atom": 85, "magnetic_order": "antiferromagnetic"}, "run_times": {"this_property": ["Our DFT code, r²SCAN single point with Bader charges (40 atoms, 140 k-points, spin-polarised): 8.2 min on 16 vCPUs (Intel Xeon)."]}}